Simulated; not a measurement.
{"property": "formation energy and charge levels of a defect in a 2D semiconductor or insulator", "host": "monolayer MoSe₂ (2H)", "formula": "MoSe2", "defect": "an interstitial of Ti inside the layer", "symbol": "Ti_i", "series": ["Interstitials in monolayer MoSe₂, with what is put in changing", "Monolayers with Ti as an interstitial, with the host changing"], "method": "Plane-wave PAW DFT in our DFT code, on a free-standing monolayer that repeats only in its plane, with no symmetry and no vibrations. r²SCAN+rVV10 made 106 rough relaxations in a cell of 48 sites at one k-point, from different sites, remade bonds, random moves and net spins, and from the lowest neutral shapes among 120 relaxations in the learned potential PET-MAD and in another. r²SCAN+rVV10 relaxed the lowest few at each charge in the main cell of 108 sites at Γ, and HSE06, which has no dispersion here, relaxed the lowest few of those, and each charge's shape at the next. r²SCAN+rVV10 also tried HSE06's lowest. rev-vdW-DF2 relaxed only r²SCAN+rVV10's lowest, or failing that HSE06's. Each of these three functionals has its own lattice, which is held. Forces were brought under 0.025 eV/Å. The charges from −2 to +2 were tried. The screened hybrid is a single point on HSE06's structure. It is r²SCAN with a share of exact exchange that follows the sheet's calculated screening, from 6% at short range to 100% at long range. Spin–orbit coupling is only in the values that name it, which are single points with any moment along the normal. Each listed charge's lowest state in the main cell was tested by our DFT code's search for lower electronic states. A charged cell is corrected to a lone defect by our own form of the dielectric-slab correction (after Komsa and others, Phys. Rev. X 4, 031044), with r²SCAN+rVV10's static polarisabilities and the far atoms' potentials.", "lab_check_and_known_error": "This kind missed its lab check for levels, sites and ionisation energies, and passed it for the type of doping. The levels were measured by tunnelling in Mo and W dichalcogenides on substrates, while these sheets are free, and are themselves uncertain by 0.1 to 0.35 eV. With spin–orbit shifts added, HSE06's one-electron levels missed 21 measured depths by 0.30 eV on average (14% of the gap, against a mark of 10%), mostly by being shallower, and ordered 87% of clearly different pairs rightly. Its charge transition levels missed 12 by 0.29 eV (15%), the screened hybrid's by 0.27 (14%), and both ordered only 55% rightly. HSE06 had the measured type of doping in 24 of 26 cases, and the site, shape or spin in 10 of 14, some of them measured on thicker crystals, and two hosts' ionisation energies missed by 3% on average. Before doubtful measurements were set aside those were 25 of 29, 10 of 15 and, for three hosts, 6%. No formation energy was checked against a measurement. In r²SCAN+rVV10, and mostly in Mo and W dichalcogenides, a cell about twice as large moved formation energies and levels by 0.02 eV on average (under 1% of the mean energy or gap), though a shallow carrier's can move by 0.2. In that functional VASP repeated 49 formation energies to 0.02 eV on average (0.7% of their mean size), and 99 levels to under 0.01 eV (0.3% of the gap). In 59 cases from across this kind, a search with three times the starts found an HSE06 state that was over 0.1 eV lower (4% of a typical gap) at 10 of 195 charges, by up to 0.85 eV, though at none in a Mo or W dichalcogenide.", "definitions": "A defect counts as named while its guests stay near their sites and no other atom leaves its own by most of a bond. Other defects of the same atoms, such as swaps, weren't searched in full. Charge transition levels are thermodynamic, between the lowest shapes and spins found at each charge, and include the weakly screened energy of charging a sheet in vacuum. Of the band gaps, only the screened hybrid's and G₀W₀'s have that energy too, so a level just beyond another method's edge (a negative depth) can be inside a free sheet's gap. The screened hybrid's depths can be a few tenths of an eV too large, as its gap is mostly wider than G₀W₀'s and lacks spin–orbit coupling. A substrate or a dielectric would narrow the gap, and make donors and acceptors shallower. A carrier spreads over the cell if its mean weight on the outer half of the atoms is over 60% of that on all. A charge that is only such a carrier isn't counted, and a method that doesn't hold a charge has no value for its levels. A defect that is positive at mid-gap acts as a donor, and one that is negative as an acceptor, while a neutral one may still be a deep trap. There two charges are given where a level lies within 0.1 eV, and a neutral defect's spread carrier counts as given up. The screening length is 2π times the in-plane polarisability. One-electron levels are Kohn–Sham eigenvalues above that method's valence band, aligned by the far atoms with no charge correction. They're among the ten bands on either side of the last filled one, less those that spread over the cell. Without spin or spin–orbit coupling each holds two electrons. HSE06's solid reservoirs have r²SCAN+rVV10's cells, which are scaled to its own minimum unless they hold layers, chains or molecules. In a limit that is rich in one of the host's elements, the monolayer sets the other's, and no further compound is considered. A method in which the monolayer is unstable against its elements has no such limits. Heights count from the bent sheet, and nearest atoms are in Å from the defect's middle, with z along the normal. Moments are Hirshfeld's. A small v is a vacancy.", "notes": ["In HSE06 and r²SCAN+rVV10 neutral Ti_i is metastable, since the same atoms are lower as another defect, which is described at the end. No barrier between them was calculated, and no other neutral value is of that form.", "Ti_i(0) is counted, in r²SCAN+rVV10 and the runs that start from it, with another shape. There: One Mo lies in the sheet's middle plane, in a hollow, with 1 Ti at 2.38 Å, 2 Mo at 2.43 Å and 6 Se at 2.53 (×4) and 2.57 (×2) Å. One Ti lies 0.56 Å sideways from a site of Mo, with 5 Mo at 2.38, 2.93 (×2) and 3.42 (×2) Å and 6 Se at 2.40 (×2) and 2.83 (×4) Å.", "In HSE06 the level to the charge +2 lies well inside the valence band, and isn't listed.", "In r²SCAN+rVV10 the level to the charge -2 lies well inside the conduction band, and isn't listed.", "In HSE06 the charge +1 is stable over less than 0.15 eV, which is within the method's error."], "host_values": {"lattice_constants_Å": {"HSE06": [3.281], "r²SCAN+rVV10": [3.304], "rev-vdW-DF2": [3.304]}, "bonds_in_HSE06_Å": {"Mo–Se": [2.51]}, "band_gap_eV": {"HSE06": 1.98, "screened hybrid": 2.44, "r²SCAN+rVV10": 1.57, "rev-vdW-DF2": 1.49, "r²SCAN+rVV10 with spin–orbit coupling": 1.46, "G₀W₀ from r²SCAN, on HSE06's structure": 2.18}, "valence_band_from_the_vacuum_eV": {"HSE06": -5.72, "screened hybrid": -5.99, "r²SCAN+rVV10": -5.58, "rev-vdW-DF2": -5.53, "r²SCAN+rVV10 with spin–orbit coupling": -5.48}, "static_screening_length_in_r²SCAN+rVV10_Å": 49.5, "carriers_trapped_by_the_perfect_sheet": {"about": "In the same cells and methods, the sheet with no defect was searched for a pair of holes or of electrons that traps itself, from joined atoms and broken bonds, and in HSE06 for a single carrier, from a few distortions. A positive depth means that they are lower trapped than in the band, and a negative one that the state is metastable. No barrier to trapping was calculated, and none of this was checked against a measurement.", "states": [{"carriers": "an electron", "structure_in_HSE06": "No bond is made or broken. The largest moment is 0.53 μB, on Mo.", "transition": "(0/-1)", "below_the_conduction_band_eV": {"HSE06": -0.29, "screened hybrid": -0.07}}]}, "formation_energy_eV_per_formula_unit": {"HSE06": -2.31, "r²SCAN+rVV10": -2.05, "rev-vdW-DF2": -1.85}}, "formation_energy_when_neutral_eV": {"caution": "Some of these results are doubtful; see the notes after them.", "from hcp Ti": {"HSE06": 2.26, "r²SCAN+rVV10": 2.4, "rev-vdW-DF2": 2.53}, "notes_on_the_results": {"caution": ["At the charge 0, r²SCAN+rVV10 has another shape or spin than HSE06, and rev-vdW-DF2 starts from that. At the charge 0 the same atoms were 0.3 eV lower as another defect, in HSE06, which isn't counted."]}}, "energy_released_as_the_free_neutral_atom_joins_the_sheet_eV": {"HSE06": 1.83, "r²SCAN+rVV10": 2.47, "rev-vdW-DF2": 2.87}, "charge_with_the_Fermi_level_at_mid_gap": {"HSE06": "0", "screened hybrid": "0", "r²SCAN+rVV10": "0", "rev-vdW-DF2": "0"}, "charges_stable_within_the_gap": {"HSE06": [1, 0, -1], "screened hybrid": [1, 0, -1]}, "charge_transition_levels": [{"transition": "(+1/0)", "caution": "Some of these results are doubtful; see the notes after them.", "from_the_vacuum_eV": {"HSE06": -5.62, "screened hybrid": -5.56, "r²SCAN+rVV10": -5.52, "rev-vdW-DF2": -5.54, "r²SCAN+rVV10 with spin–orbit coupling": -5.52}, "above_the_valence_band_eV": {"HSE06": 0.11, "screened hybrid": 0.43, "r²SCAN+rVV10": 0.06, "rev-vdW-DF2": -0.01, "r²SCAN+rVV10 with spin–orbit coupling": -0.04}, "below_the_conduction_band_eV": {"HSE06": 1.87, "screened hybrid": 2.01, "r²SCAN+rVV10": 1.51, "rev-vdW-DF2": 1.5, "r²SCAN+rVV10 with spin–orbit coupling": 1.5}, "notes_on_the_results": {"caution": ["At the charge 0, r²SCAN+rVV10 has another shape or spin than HSE06, and rev-vdW-DF2 starts from that. At the charge 0 the same atoms were 0.3 eV lower as another defect, in HSE06, which isn't counted."]}}, {"transition": "(0/-1)", "caution": "Some of these results are doubtful; see the notes after them.", "from_the_vacuum_eV": {"HSE06": -3.96, "screened hybrid": -3.93, "r²SCAN+rVV10": -4.02, "rev-vdW-DF2": -3.98, "r²SCAN+rVV10 with spin–orbit coupling": -4.01}, "above_the_valence_band_eV": {"HSE06": 1.76, "screened hybrid": 2.06, "r²SCAN+rVV10": 1.56, "rev-vdW-DF2": 1.56, "r²SCAN+rVV10 with spin–orbit coupling": 1.47}, "below_the_conduction_band_eV": {"HSE06": 0.21, "screened hybrid": 0.38, "r²SCAN+rVV10": 0.01, "rev-vdW-DF2": -0.06, "r²SCAN+rVV10 with spin–orbit coupling": -0.01}, "notes_on_the_results": {"caution": ["At the charge 0, r²SCAN+rVV10 has another shape or spin than HSE06, and rev-vdW-DF2 starts from that. At the charge 0 the same atoms were 0.3 eV lower as another defect, in HSE06, which isn't counted."]}}], "agreement_of_the_methods": "HSE06, r²SCAN+rVV10 and rev-vdW-DF2 agree on the sign of the formation energy from the elements, and span 0.27 eV, or 11% of the largest. HSE06, screened hybrid, r²SCAN+rVV10 and rev-vdW-DF2 agree on its charge at mid-gap. From the vacuum, the 4 functionals' (+1/0) levels span 0.10 eV, or 5% of HSE06's gap. From the vacuum, the 4 functionals' (0/-1) levels span 0.09 eV, or 5% of HSE06's gap.", "states": [{"charge": 1, "method": "HSE06", "net_spin_μB": 1, "structure": "One Mo lies in the sheet's middle plane, in a hollow, with 1 Ti at 2.39 Å, 2 Mo at 2.43 Å and 6 Se at 2.51 (×4) and 2.57 (×2) Å. One Ti lies 0.64 Å sideways from a site of Mo, with 6 Se at 2.36 (×2), 2.90 (×3) and 2.91 Å and 5 Mo at 2.39, 2.84 (×2) and 3.41 (×2) Å.", "largest_moments_μB": ["Mo 0.40", "Ti 0.40"], "Bader_charges_e": ["Mo +0.78", "Ti +1.43"], "one_electron_levels_in_the_gap_eV": {"HSE06": ["1.52: up, empty, 65% on Mo, 29% on Se, 6% on Ti", "1.73: up, empty, 68% on Mo, 31% on Se", "1.87: up, empty, 71% on Mo, 25% on Se", "1.90: up, empty, 73% on Mo, 22% on Se, 5% on Ti", "0.88: down, empty, 54% on Mo, 24% on Se, 23% on Ti", "1.62: down, empty, 67% on Mo, 28% on Se, 5% on Ti", "1.77: down, empty, 68% on Mo, 31% on Se", "1.91 (×2): down, empty, 72% on Mo, 24% on Se"], "r²SCAN+rVV10 with spin–orbit coupling": ["0.37: empty", "1.08: empty", "1.15 (×2): empty", "1.17: empty", "1.37: empty", "1.40 (×3): empty"]}, "charge_correction_eV": 0.73, "nearest_atoms": ["Mo 0.00 -1.20 0.00", "Ti 0.00 1.20 0.01", "Se 0.00 2.71 1.82", "Se 0.00 2.70 -1.81", "Mo -2.06 -2.49 0.00", "Mo 2.06 -2.49 0.00", "Se -1.74 -0.44 -1.65", "Se -1.74 -0.44 1.64", "Se 1.74 -0.44 1.64", "Se 1.74 -0.44 -1.65", "Se 0.00 -3.21 1.60", "Se 0.00 -3.21 -1.60", "Mo 1.67 3.49 0.00", "Mo -1.67 3.49 0.00", "Mo 3.36 0.60 0.00", "Mo -3.36 0.60 0.00"]}, {"charge": 0, "method": "HSE06", "net_spin_μB": 0, "structure": "One Ti lies in the sheet's middle plane, in a hollow, with 3 Mo at 2.35 Å and 6 Se at 2.52 Å.", "Bader_charges_e": ["Ti +1.33"], "one_electron_levels_in_the_gap_eV": {"HSE06": ["1.92: empty, 61% on Mo, 30% on Se, 9% on Ti"], "r²SCAN+rVV10 with spin–orbit coupling": ["0.20 (×2): filled", "1.24 (×2): empty", "1.33 (×2): empty"]}, "nearest_atoms": ["Ti 0.00 0.00 0.00", "Mo 2.04 -1.18 0.00", "Mo 0.00 2.35 0.00", "Mo -2.04 -1.18 0.00", "Se 1.68 0.97 1.62", "Se 1.68 0.97 -1.62", "Se -1.68 0.97 1.62", "Se -1.68 0.97 -1.62", "Se 0.00 -1.94 1.62", "Se 0.00 -1.94 -1.62", "Mo 3.34 1.93 0.00", "Mo -3.34 1.93 0.00", "Mo 0.00 -3.86 0.00"], "next_states_found": [{"higher_by_eV": {"HSE06": 0.05}, "net_spin_μB": 0, "structure": "One Mo lies in the sheet's middle plane, in a hollow, with 1 Ti at 2.37 Å, 2 Mo at 2.42 Å and 6 Se at 2.52 (×4) and 2.55 (×2) Å. One Ti lies 0.57 Å sideways from a site of Mo, with 5 Mo at 2.37, 2.91 (×2) and 3.40 (×2) Å and 6 Se at 2.38 (×2) and 2.83 (×4) Å."}]}, {"charge": -1, "method": "HSE06", "net_spin_μB": 1, "structure": "One Mo lies in the sheet's middle plane, in a hollow, with 1 Ti at 2.37 Å, 2 Mo at 2.44 Å and 6 Se at 2.52 Å. One Ti lies 0.54 Å sideways from a site of Mo, with 5 Mo at 2.37, 2.92 (×2) and 3.41 (×2) Å and 6 Se at 2.39 (×2) and 2.82 (×4) Å.", "largest_moments_μB": ["Mo 0.68", "Mo 0.06"], "Bader_charges_e": ["Mo +0.74", "Ti +1.46"], "one_electron_levels_in_the_gap_eV": {"HSE06": ["0.14: up, filled, 50% on Mo, 28% on Se, 22% on Ti", "1.06: up, filled, 74% on Mo, 24% on Se", "1.95: up, empty, 63% on Mo, 31% on Se, 6% on Ti", "0.22: down, filled, 53% on Mo, 27% on Se, 21% on Ti", "1.93: down, empty, 60% on Mo, 33% on Se, 7% on Ti"], "r²SCAN+rVV10 with spin–orbit coupling": ["0.26: filled", "0.31: filled", "1.08: filled", "1.40: empty", "1.44: empty"]}, "charge_correction_eV": 0.7, "nearest_atoms": ["Mo 0.00 -1.18 0.00", "Ti 0.00 1.18 0.00", "Se 0.00 2.77 1.79", "Se 0.00 2.77 -1.79", "Mo -2.10 -2.43 0.00", "Mo 2.10 -2.43 0.00", "Se -1.74 -0.34 1.61", "Se -1.74 -0.34 -1.62", "Se 1.74 -0.34 1.61", "Se 1.74 -0.34 -1.62", "Se 0.00 -3.12 1.62", "Se 0.00 -3.12 -1.63", "Mo 1.67 3.58 0.00", "Mo -1.67 3.58 0.00", "Mo -3.38 0.70 0.00", "Mo 3.38 0.70 0.00", "Mo 0.00 -5.07 0.00"], "next_states_found": [{"higher_by_eV": {"HSE06": 0.19}, "net_spin_μB": 1, "structure": "One Ti lies in the sheet's middle plane, in a hollow, with 3 Mo at 2.37 Å and 6 Se at 2.50 (×2) and 2.53 (×4) Å."}]}], "lowest_neutral_shapes_of_the_search": [{"method": "r²SCAN+rVV10, roughly, in the small cell", "above_the_lowest_eV": 0.0, "net_spin_μB": 0, "structure": "One Mo lies in the sheet's middle plane, in a hollow, with 1 Ti at 2.37 Å, 2 Mo at 2.42 Å and 6 Se at 2.53 (×4) and 2.57 (×2) Å. One Ti lies 0.56 Å sideways from a site of Mo, with 5 Mo at 2.37, 2.86, 2.91, 3.36 and 3.46 Å and 6 Se at 2.39 (×2), 2.79 (×2) and 2.88 (×2) Å. Of the host's atoms, these have drawn together: Mo–Mo from 3.30 to 2.90 Å, Mo–Mo from 3.30 to 2.92 Å and Mo–Mo from 3.30 to 2.95 Å (×2)."}, {"method": "r²SCAN+rVV10, roughly, in the small cell", "above_the_lowest_eV": 0.04, "net_spin_μB": 0, "structure": "One Ti lies in the sheet's middle plane, in a hollow, with 3 Mo at 2.35 Å and 6 Se at 2.54 Å. Of the host's atoms, these have drawn together: Mo–Mo from 3.30 to 2.93 Å (×2) and Mo–Mo from 3.30 to 2.95 Å (×4)."}, {"method": "r²SCAN+rVV10, roughly, in the small cell", "above_the_lowest_eV": 0.86, "net_spin_μB": 0, "structure": "One Mo lies 0.47 Å along the normal and 1.02 Å sideways from a site of Mo, with 1 Ti at 2.42 Å, 6 Se at 2.44 (×2), 2.71 (×2), 2.74 and 3.01 Å and 4 Mo at 2.68 (×2) and 3.56 (×2) Å. One Se lies 0.76 Å outwards and 0.71 Å sideways from a site of Se, with 1 Ti at 2.32 Å and 2 Mo at 2.83 Å. One Ti lies 0.54 Å inwards and 1.17 Å sideways from a site of Se, with 4 Se at 2.32 and 2.50 (×3) Å and 5 Mo at 2.42, 2.89 (×2) and 3.62 (×2) Å. Those two sites are 2.53 Å apart. The sheet bends by 0.1 Å across the cell."}, {"method": "r²SCAN+rVV10, roughly, in the small cell", "above_the_lowest_eV": 0.91, "net_spin_μB": 2, "structure": "One Ti lies 0.10 Å from the sheet's middle plane, in a hollow, with 4 Mo at 2.35, 2.38, 2.44 and 3.71 Å and 6 Se at 2.50 (×2), 2.52, 2.58 and 2.63 (×2) Å. Of the host's atoms, these have drawn together: Mo–Mo from 3.30 to 2.75 Å and Mo–Mo from 3.30 to 2.95 Å (×2). Of the host's atoms, these have drawn apart: Mo–Se from 2.53 to 3.30 Å."}], "the_same_neutral_atoms_as_another_defect": {"lower_by_eV": {"HSE06": 0.34, "r²SCAN+rVV10": 0.46}, "method": "HSE06", "net_spin_μB": 0, "structure": "One Se lies 1.48 Å outwards and 0.96 Å sideways from a site of Se, with 1 Ti at 2.26 Å and 1 Mo at 3.04 Å. From it, that site's other neighbours are 2 Mo at 4.14 Å. One Ti lies 0.28 Å outwards and 0.94 Å sideways from a site of Se, with 3 Se at 2.26 and 2.57 (×2) Å and 4 Mo at 2.61 (×2), 3.23 and 3.47 Å."}, "run_times": ["r²SCAN+rVV10 single point in our DFT code (48 atoms): 16 s on 4 vCPUs (AMD EPYC).", "r²SCAN+rVV10 rough relaxations of the search, up to eight in turn, in our DFT code, 19 runs (49 atoms): 88 to 1,227 s each on 4 vCPUs (AMD EPYC).", "relaxations with a learned potential, and not DFT (49 atoms): 8 s on one shared H100.", "relaxations with the learned potential PET-MAD, and not DFT (49 atoms): 184 s on 16 vCPUs (AMD EPYC).", "r²SCAN+rVV10 single point in our DFT code, 6 runs (108 to 109 atoms): 37 to 160 s each on 16 vCPUs (AMD EPYC, Intel Xeon).", "r²SCAN+rVV10 relaxation in our DFT code, 17 runs (109 atoms): 75 to 270 s each on 16 vCPUs (AMD EPYC, Intel Xeon).", "HSE06 single point in our DFT code (108 atoms): 18 s on one H200.", "HSE06 relaxation in our DFT code, 7 runs (109 atoms): 14 to 24 s each on one H200.", "HSE06 relaxation in our DFT code, 2 runs (109 atoms): 17 to 20 s each on one H100.", "r²SCAN+rVV10 search for a lower electronic state in our DFT code, 6 runs (109 atoms): 361 to 1,113 s each on 16 vCPUs (AMD EPYC).", "HSE06 search for a lower electronic state in our DFT code, 4 runs (109 atoms): 42 to 80 s each on one H200.", "HSE06 relaxation in our DFT code, 3 runs (109 atoms): 669 to 1,672 s each on 16 vCPUs (Intel Xeon).", "HSE06 search for a lower electronic state in our DFT code, 3 runs (109 atoms): 47 to 130 s each on one H100.", "screened hybrid single point in our DFT code (108 atoms): 23 s on one H200.", "screened hybrid single point with a search for a lower electronic state in our DFT code (109 atoms): 5,667 s on 32 vCPUs (Intel Xeon).", "rev-vdW-DF2 single point in our DFT code (108 atoms): 30 s on 16 vCPUs (AMD EPYC).", "rev-vdW-DF2 relaxation with a search for a lower electronic state in our DFT code, 4 runs (109 atoms): 102 to 384 s each on 16 vCPUs (AMD EPYC, Intel Xeon).", "r²SCAN+rVV10 spin–orbit single point in our DFT code (108 atoms): 14 s on one H200.", "r²SCAN+rVV10 spin–orbit single point with a search for a lower electronic state in our DFT code (109 atoms): 635 s on 32 vCPUs (Intel Xeon).", "screened hybrid single point with a search for a lower electronic state in our DFT code, 3 runs (109 atoms): 38 to 104 s each on one H200.", "r²SCAN+rVV10 spin–orbit single point with a search for a lower electronic state in our DFT code, 3 runs (109 atoms): 21 to 44 s each on one H200."]}